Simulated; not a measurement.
{"property": "core-level binding energies and their shifts (XPS)", "surface": "bare β-Si₃N₄(0001)", "species": "H2O (water), after a reaction on the surface. It is split into OH (bonded to the surface's Si) and H (bonded to the surface's N). Within the adsorbate 1 O–H bond opened.", "structure_from": "r²SCAN+rVV10 in our DFT code relaxed it, after a search with a learned potential. That search was for the whole adsorbate and met this product on the way, so other products may lie lower, and the barrier to it wasn't calculated. In that functional it lies at -4.14 eV from the clean slab and the free adsorbate.", "series": ["Core levels of the products of the adsorption of the hydrides of C, N, O and F on bare β-Si₃N₄(0001), changing the element", "Core levels of the products of the adsorption of water and the alcohols, ROH, on bare β-Si₃N₄(0001), changing the group R", "Core levels of the products of the adsorption of OHx on bare β-Si₃N₄(0001), changing the number of H", "Core levels of the products of the adsorption of oxidants on bare β-Si₃N₄(0001), changing the oxidant", "Core levels of the products of the adsorption of H2O on β-Si₃N₄(0001), changing how the surface is ended"], "slab": "The slab was cut from the bulk crystal, with five atomic planes. Its lowest layers are held at the bulk's places, and their cut bonds are capped with H. Its top was annealed with the learned potential PET-MAD-S 1.6, and r²SCAN+rVV10 then chose among several forms. Here its cell has 45 Si, 60 N, 20 H and O in all, on 1.50 nm², which makes 0.67 of the added species per nm². This is the cleaved face, whose threefold Si and twofold N atoms have states in the gap. The crystal's own narrow channels run straight through the slab, to its held back. The clean face is metastable, as a rearranged form of a slab of 123 atoms lies about 1.5 eV lower in r²SCAN+rVV10.", "definition": "A binding energy is the energy that takes one electron out of that atom's core shell, with the other electrons relaxed and the nuclei held, as in the main line of an X-ray photoelectron spectrum (XPS). It counts from the clean face's vacuum level, with the substrate's own lines held where they are on the clean face, as spectra are aligned in practice. A measured spectrum counts from the sample's Fermi level, and so lies several eV lower, so it's the distances between the lines here, the substrate's included, that compare with one. A shift is this line less the other, so that a positive one is a higher binding energy. Its initial-state part is the change in the depth of the shell's Kohn–Sham level without a hole, and its final-state part is the rest, which is negative where the hole is better screened. Satellites, multiplets and vibrations are left out.", "method": "Plane-wave PAW DFT in VASP 6.6.1, in r²SCAN, HSE06 and PBEsol, all on that one structure, with a cutoff of 450 eV, real-space projectors, Gaussian smearing of 0.05 eV, the Γ point, and the Coulomb kernel cut off across the vacuum. The PAW files are Si_GW, N_GW, H and O. Each energy is the difference of two self-consistent total energies, with and without the hole (ΔSCF). The hole is spherical and has no spin, and the rest of the core is frozen. The runs have no spin. The electron leaves the slab. Our own classical correction turns the thin slab, with a hole in every cell, into a thick solid with one hole. It treats the hole as a charge in a layered dielectric (after Komsa and Pasquarello, Phys. Rev. Lett. 110, 095505, 2013), whose permittivity is the slab's own answer to a field in r²SCAN. With a hole the bands' fillings are held, with few or no empty bands, so VASP's warnings of too few bands and of their order are expected. The energy is minimised until a step gains under 3 meV, or for at most 16 steps (twice, if those still gain over 30), in PBEsol from the ground state's orbitals, and then in each other functional from the last one's. That aims at the state which grows out of the ground state, though where the hole pulls an empty level down, electrons can drift into it. Charges are Bader's, from critic2, and count the hole's own. They're only a rough guide to a shift, since a hole makes its atom's basin swell, and the border between two atoms of one element moves easily. So a species' gain of Bader electrons overstates what the hole draws from the slab, most of all where its atom is bonded to the surface. A bond here is a distance within about 0.4 Å of the sum of two covalent radii.", "scale": "The calculation gives only differences, so each functional is made to match one measured line of each element, which no shift depends on: O 1s at 539.9 eV in H2O gas (as given by Ozaki et al., 2016); Si 2p3/2 at 107.1 eV in SiH4 gas (our estimate from the 107.3 eV that Ozaki et al., 2016 give for Si 2p, which we take for the doublet's centre); N 1s at 405.52 eV in NH3 gas (as given by Jana and Herbert, 2023).", "known_errors": "Our lab check was on OH, water and small molecules on oxides, half of them on TiO₂. r²SCAN missed 14 measured shifts between two lines of one element in one sample by 0.30 eV on average, or 11% of their mean size (HSE06 by 0.31 eV and PBEsol by 0.29 eV), and by 1.1 at most, and had the right sign in 14 of the 14 of 0.2 eV or more. It missed 4 distances between lines of unlike elements by 0.34 eV on average, or 0.16% (HSE06 by 0.26 eV and PBEsol by 0.53 eV), and by 0.5 at most. That met our own marks. It had no case like this one, with such a species on this sort of substrate, so these values' errors may be larger. On the molecules by which we chose the PAW files, r²SCAN's shifts differed on average from those of all-electron PySCF, whose whole core relaxes, by 0.03 eV for O (2%; 8 molecules; 0.05 eV in the final-state part alone), 0.18 eV for Si (7%; 6 molecules; 0.11 eV in the final-state part alone) and 0.04 eV for N (1%; 8 molecules; 0.02 eV in the final-state part alone). In tests on a few insulators and semiconductors, a line moved by 0.03 eV on average and 0.16 at most with the holes twice as far apart, at the same coverage (21 holes, in PBEsol); by 0.03 eV on average and 0.10 at most with a thicker slab (9 holes, in PBEsol); by 0.01 eV on average and 0.08 at most with a finer k-mesh (15 holes, in PBEsol); by 0.03 eV on average and 0.13 at most with a cutoff of 600 eV and exact projectors (9 holes, in r²SCAN). Between our thin slabs of one compound, the distance of the substrate's own lines from each other varies by up to about 0.4 eV (0.7 in SrTiO₃). No shift of a surface species from a free molecule was checked against measurements, and such a one also has the error of the face's vacuum level. The lines are for this coverage, and include the field of the species in the other cells. In three PBEsol tests outside metals, a quarter of the coverage moved a line by 0.14 to 0.37 eV, or 14 to 27% of the species' change to the vacuum level. A line also depends on its structure: bonds 0.02 Å shorter moved one molecule's Hf 4f by 0.22 eV.", "substrate": {"about": "Its own lines are of a hole on one atom near the clean slab's middle, which is only 3 Å under its outermost atoms, moved by their initial-state shifts to the mean of that element's atoms there.", "binding_energy_eV": {"Si 2p3/2": {"r²SCAN": 106.81, "HSE06": 106.81, "PBEsol": 106.73}, "N 1s": {"r²SCAN": 402.64, "HSE06": 402.66, "PBEsol": 402.81}}, "standard_deviation_of_those_atoms'_levels_in_r²SCAN_eV": {"Si": 0.15, "N": 0.25}, "electronic_permittivity_in_the_slab's_middle_in_r²SCAN": 4.3, "change_of_the_vacuum_level_from_the_clean_face's_in_r²SCAN_eV": 0.0}, "lines": [{"line": "O 1s", "atom": "O1", "which_is": "O in OH, bonded to H, and to Si of the surface", "atoms_like_it_with_itself": 1, "bond_lengths_ang": {"H": [0.98], "surface Si": [1.6]}, "hydrogen_bonds": ["donated to N, 1.89 Å from the H"], "height_over_the_clean_face's_outermost_heavy_atom_ang": 1.1, "binding_energy_eV": {"r²SCAN": 537.04, "HSE06": 536.98, "PBEsol": 537.08}, "shifts": [{"from": "free H2O's O bonded to 2 H", "eV": {"r²SCAN": -2.86, "HSE06": -2.92, "PBEsol": -2.82}, "initial-state_part_in_r²SCAN_eV": -0.12, "final-state_part_in_r²SCAN_eV": -2.74}], "in_r²SCAN": {"bader_charge_without_and_with_the_hole_e": [-1.49, -0.86], "species'_gain_of_bader_electrons_with_the_hole": 0.25, "correction_for_the_hole's_images_already_included_eV": 1.98}}, {"line": "Si 2p3/2", "atom": "Si2", "which_is": "surface Si bonded to 3 N, and to O of the species", "atoms_like_it_with_itself": 1, "bond_lengths_ang": {"N": [1.71, 1.74, 1.79], "species O": [1.6]}, "height_over_the_clean_face's_outermost_heavy_atom_ang": -0.2, "binding_energy_eV": {"r²SCAN": 107.22, "HSE06": 107.24, "PBEsol": 107.11}, "shifts": [{"from": "the substrate's own line", "eV": {"r²SCAN": 0.41, "HSE06": 0.43, "PBEsol": 0.39}, "initial-state_part_in_r²SCAN_eV": 0.04, "final-state_part_in_r²SCAN_eV": 0.37}], "in_r²SCAN": {"bader_charge_without_and_with_the_hole_e": [3.12, 3.15], "correction_for_the_hole's_images_already_included_eV": 1.85}}, {"line": "N 1s", "atom": "N3", "which_is": "surface N bonded to H and 2 Si", "atoms_like_it_with_itself": 1, "bond_lengths_ang": {"H": [1.01], "Si": [1.71, 1.71]}, "height_over_the_clean_face's_outermost_heavy_atom_ang": -0.3, "binding_energy_eV": {"r²SCAN": 403.42, "HSE06": 403.42, "PBEsol": 403.51}, "shifts": [{"from": "the substrate's own line", "eV": {"r²SCAN": 0.78, "HSE06": 0.76, "PBEsol": 0.7}, "initial-state_part_in_r²SCAN_eV": 0.18, "final-state_part_in_r²SCAN_eV": 0.6}], "in_r²SCAN": {"bader_charge_without_and_with_the_hole_e": [-1.98, -1.55], "correction_for_the_hole's_images_already_included_eV": 1.84}}], "agreement_of_the_functionals": {"shifts_whose_sign_they_agree_on": 3, "shifts_whose_sign_they_disagree_on": 0, "their_mean_span": "0.07 eV, or 5% of the shifts' mean size"}, "clean_face's_top_atoms'_binding_energies_in_r²SCAN_eV": ["N bonded to 3 Si, 0.0 Å deep: 404.16", "Si bonded to 3 N, 0.5 Å deep: 107.24", "N bonded to 2 Si, 0.2 Å deep: 401.74", "Si bonded to 4 N, 1.6 Å deep: 106.64", "N bonded to 3 Si, 1.7 Å deep: 402.12", "N bonded to 3 Si, 1.7 Å deep: 402.98"], "structure": {"about": "In Å, with z along the outward normal. The atoms with lines are numbered, and the rest of the species and the slab's nearest atoms follow.", "cell_ang": [[13.158, 0.0, 0.0], [-6.579, 11.395, 0.0], [0.0, 0.0, 19.0]], "atoms": ["O1 0.00 0.00 0.00", "Si2 -0.45 0.80 -1.32", "N3 -2.14 1.03 -1.43", "H 0.17 -0.95 -0.15", "H -2.60 1.42 -0.62", "Si -3.12 1.07 -2.84", "N 0.02 0.06 -2.82", "N 0.26 2.44 -1.17", "N 0.29 -2.38 -1.38", "Si 0.73 -1.54 -2.79", "N -4.13 2.45 -2.80", "N -4.18 -0.32 -2.87", "N -2.16 1.01 -4.30", "Si 1.92 2.42 -1.61", "Si -0.43 0.84 -4.29", "Si -0.52 3.89 -1.65", "N -1.70 3.76 -2.87", "N 2.75 1.07 -1.38", "Si -0.55 -3.72 -1.62", "N 0.26 2.44 -4.30", "Si -4.65 -1.39 -1.63", "Si -3.42 4.03 -2.78", "N 2.45 -1.35 -2.82"]}, "run_times": ["the ground state of a slab in VASP, in PBEsol and then r²SCAN and then HSE06, with its answer to a field (126 atoms): 1,509 s on 16 vCPUs (AMD EPYC).", "a core hole of a slab in VASP, in PBEsol and then r²SCAN and then HSE06, 3 runs (126 atoms): 420 to 640 s each on 16 vCPUs (AMD EPYC, Intel Xeon)."]}